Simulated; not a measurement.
{"material": "amorphous SiO₂/largely crystalline HfO₂ with an oxide layer of 50% Ce and 50% Yb, at 3.6×10¹⁴ cations/cm²", "family": "thinner and thicker dipole layers between amorphous silica and largely crystalline hafnia", "design": {"dopant": "Ce", "codopant": "Yb", "share": 50, "cations": 4}, "added_cations_1e14_per_cm2": {"Ce": 1.81, "Yb": 1.81}, "method": "Learned potentials made this structure. NEP89 quenched the two films, and PET-MAD relaxed them, and then, with every mass set to 25 u, melted the middle of the stack at 5000 K, held it at 3200 K for 4.5 ps, cooled it to 1400 K in 9 ps and then to 100 K, and relaxed it. r²SCAN in VASP at 420 eV (PAW, Γ point, dipole correction) then relaxed it for up to 12 steps, towards 0.12 eV/Å. Atoms tagged 0 stayed where the potentials put them, and those tagged 2 moved as one body. A threshold shift is the vacuum step of a blank, which is the same stack with a layer of HfO₂, less this stack's. The learned potential is poor for open 4f shells, so it melted Lu in place of Yb, and only the DFT relaxation tells the two apart. There Yb is trivalent, with its 4f electrons held in the core, so their levels are left out of the gap. Our DFT code has no PAW file of Eu, Gd or Yb with 4f in the core, so VASP calculated these cells. The undoped ones are our DFT code's. The blank's layer has as many cations as this one. What HSE06 adds to the blank is taken from a blank with eight. No cell was tested for whether bonds still join the silica to the hafnia.", "check_against_measurements": "At this dose the method failed its check. With La, Al and Y, mean shifts from the blank were 0.165 V off, where predicting no shift gives 0.166, though the three came out in the measured order. From the stack with no layer, which wasn't the check's zero, they were 0.05 V off. The measured values were interpolated or scaled from other doses, and the other elements and quantities are unchecked at this one. No measured shift was compared for Ce. No measured shift was compared for Yb.", "limits": "There is no silicon channel, gate metal or fixed charge, and the layer was put at the interface by hand. The potentials have no explicit long-range electrostatics. PET-MAD's energies favour large dipoles more than r²SCAN's do, so it probably exaggerates differences between layers. The slab's free faces can set its gap. The melt's height is fixed by an assumed volume for each oxide, which the added thickness mostly repeats.", "note": "This is one small glass. Its step scatters from glass to glass by 0.6 to 1.2 V, depending on the layer, so only the mean of many is a prediction. A state's shares are of its weight inside VASP's PAW spheres, and another division would give other shares.", "zero_of_the_shifts": "The blank only adds HfO₂ to HfO₂, which should shift nothing, yet its vacuum step lies 0.21 ± 0.05 V from that of the stack with no layer, for an unknown cause. So the zero of these shifts is unsure by about that much, and those from the blank were mostly more negative than the measured ones.", "threshold_shift_of_all_cells_V": {"mean": -0.228, "standard_error": 0.074, "cells": 122, "mean_from_the_stack_with_no_layer": -0.015}, "r2SCAN": {"vacuum_step_hafnia_less_silica_eV": -1.653, "slab_gap_eV": 1.138, "highest_filled_state_shares": {"O": 0.92, "Si": 0.0, "Hf": 0.07, "Yb": 0.0, "Ce": 0.01}, "lowest_empty_state_shares": {"O": 0.01, "Si": 0.0, "Hf": 0.0, "Yb": 0.0, "Ce": 0.99}, "threshold_shift_V": 0.666, "largest_force_left_eV_per_angstrom": 0.435, "dopants": {"Ce": {"effective_coordination_number": 5.02, "oxygen_bond_angstrom": 2.258, "share_of_its_oxygens_on_Si": 0.4, "share_of_its_oxygens_on_Hf": 0.7}, "Yb": {"effective_coordination_number": 5.14, "oxygen_bond_angstrom": 2.235, "share_of_its_oxygens_on_Si": 0.5, "share_of_its_oxygens_on_Hf": 0.7}}, "Si_O_Si_bridges": 43, "oxygens_on_one_Si": 10, "O_O_bonds": 0}, "structure_from_the_learned_potentials": {"cell_angstrom": [10.5, 10.5, 28.0], "elements": "O O Si O O O O O O Si Si O Si Si Si O O O Si O O O Si O O O Si Si O O Si O O O Si O Si O O Si O O O O O Si O Si O Si Si O O Si Si Si O O O O O Si O O O O Si Si O O O O Hf Hf O Hf O O Hf O Hf O O Hf Hf O Hf O Hf O O O O O O Hf O O O O O Hf O Hf O O Hf Hf O O Hf O O O O O O O O O Hf O O O O Hf O O Hf Hf Hf O O Hf O Hf Hf O O O O O Hf O Yb O O Ce O O O O O Yb Ce", "tags": "10000100011111010100010000011110100100011101110110011100100100010010101011121212111122212122221111112211112121212221212212112212111122222222112211111111111", "positions_angstrom": [[5.103, 4.417, 10.179], [2.27, 1.735, 8.447], [4.449, 5.534, 6.249], [8.019, 7.15, 5.256], [8.524, 3.012, 6.481], [10.423, 4.783, 10.573], [5.318, 6.712, 5.508], [0.569, 9.319, 8.696], [6.514, 10.289, 7.747], [3.166, 10.384, 10.459], [1.431, 6.814, 12.461], [6.008, 8.898, 9.937], [2.119, 2.462, 9.858], [1.1, 9.711, 12.64], [6.81, 8.898, 8.564], [7.899, 1.666, 13.341], [5.598, 1.404, 5.884], [8.354, 9.013, 9.165], [6.651, 0.181, 6.148], [6.735, 7.722, 7.454], [9.37, 0.597, 7.9], [3.151, 1.519, 10.659], [8.494, 4.187, 7.593], [1.124, 5.967, 8.372], [9.398, 8.479, 6.947], [2.342, 7.92, 7.225], [1.857, 1.486, 6.859], [9.886, 3.292, 10.182], [4.418, 9.979, 11.406], [10.306, 6.341, 15.453], [7.417, 2.121, 11.839], [7.057, 4.287, 8.294], [4.014, 3.421, 12.545], [2.818, 5.676, 6.155], [5.484, 4.293, 8.638], [10.177, 3.586, 14.661], [4.62, 2.615, 6.381], [8.17, 0.663, 5.712], [8.886, 5.684, 7.177], [4.242, 6.428, 13.607], [0.638, 5.585, 13.152], [5.159, 5.725, 12.46], [1.88, 10.378, 6.627], [2.906, 7.183, 13.071], [0.605, 2.252, 10.392], [1.29, 5.342, 9.869], [4.791, 5.529, 7.844], [10.058, 5.196, 14.323], [5.151, 7.467, 14.433], [1.972, 9.331, 7.86], [1.638, 6.504, 6.905], [8.664, 2.654, 10.96], [10.314, 0.159, 12.902], [5.171, 4.231, 11.777], [9.27, 1.555, 6.577], [6.573, 7.714, 5.834], [1.765, 6.487, 10.901], [0.367, 1.914, 6.3], [4.869, 4.063, 5.649], [6.626, 0.951, 11.019], [4.868, 2.918, 7.983], [9.285, 6.987, 6.295], [3.149, 9.836, 8.852], [6.57, 3.48, 12.034], [9.59, 3.572, 8.622], [6.321, 9.27, 5.362], [6.044, 9.904, 11.254], [9.541, 9.507, 8.203], [1.836, 9.837, 11.206], [3.066, 2.214, 6.062], [2.336, 4.077, 9.789], [0.346, 6.641, 5.904], [3.132, 2.02, 17.33], [8.454, 1.404, 18.055], [1.037, 1.76, 17.484], [3.129, 0.777, 21.206], [4.726, 0.806, 16.898], [8.379, 9.869, 20.728], [5.16, 7.044, 18.553], [6.627, 7.464, 22.741], [9.77, 8.059, 16.216], [9.344, 3.227, 18.486], [8.409, 5.221, 14.05], [5.093, 10.275, 18.538], [10.128, 6.025, 21.218], [3.125, 4.651, 22.691], [8.382, 3.36, 22.314], [6.889, 9.368, 12.49], [4.88, 8.612, 22.312], [3.981, 3.706, 16.609], [1.38, 7.141, 20.925], [4.877, 1.895, 20.921], [4.879, 7.143, 20.923], [3.126, 9.901, 22.674], [5.274, 6.216, 16.806], [8.438, 8.688, 18.88], [0.55, 8.157, 12.692], [9.993, 0.595, 19.142], [8.139, 8.195, 15.045], [1.39, 4.731, 17.106], [10.127, 7.463, 22.74], [3.129, 6.024, 21.218], [2.533, 7.366, 16.006], [0.899, 3.828, 18.725], [6.701, 5.85, 19.166], [7.821, 4.575, 16.553], [6.628, 6.027, 21.215], [1.202, 10.262, 18.464], [10.132, 2.21, 22.734], [10.113, 9.882, 15.395], [8.379, 8.615, 22.312], [6.052, 3.314, 14.752], [8.384, 4.619, 20.735], [1.383, 1.895, 20.916], [1.374, 9.866, 20.727], [2.038, 10.174, 16.636], [6.631, 9.907, 22.684], [3.371, 6.185, 18.831], [4.884, 9.868, 20.728], [10.133, 4.653, 22.692], [3.145, 5.577, 16.832], [3.129, 2.207, 22.741], [8.274, 9.939, 17.466], [2.107, 10.033, 13.894], [4.874, 4.617, 20.735], [4.878, 3.36, 22.316], [4.348, 8.692, 17.596], [6.629, 4.654, 22.686], [4.138, 3.315, 14.558], [8.02, 3.27, 14.925], [8.412, 5.094, 18.406], [8.386, 7.104, 17.52], [8.377, 7.144, 20.923], [10.131, 0.776, 21.208], [6.629, 2.213, 22.737], [1.379, 8.61, 22.312], [6.629, 0.778, 21.209], [3.131, 7.461, 22.744], [10.128, 9.905, 22.683], [8.38, 1.894, 20.921], [3.147, 0.45, 19.032], [6.705, 1.002, 19.037], [1.381, 3.359, 22.314], [1.379, 4.615, 20.733], [6.993, 6.442, 15.418], [2.748, 3.148, 18.896], [0.028, 8.631, 18.146], [0.691, 1.155, 15.135], [6.444, 8.638, 19.035], [8.597, 1.755, 16.107], [3.647, 5.272, 14.63], [2.681, 2.013, 15.183], [10.187, 5.657, 19.126], [8.419, 9.988, 13.77], [3.493, 9.031, 15.475]]}, "structure_after_r2SCAN": {"cell_angstrom": [10.5, 10.5, 28.0], "elements": "O O Si O O O O O O Si Si O Si Si Si O O O Si O O O Si O O O Si Si O O Si O O O Si O Si O O Si O O O O O Si O Si O Si Si O O Si Si Si O O O O O Si O O O O Si Si O O O O Hf Hf O Hf O O Hf O Hf O O Hf Hf O Hf O Hf O O O O O O Hf O O O O O Hf O Hf O O Hf Hf O O Hf O O O O O O O O O Hf O O O O Hf O O Hf Hf Hf O O Hf O Hf Hf O O O O O Hf O Yb O O Ce O O O O O Yb Ce", "tags": "10000100011111010100010000011110100100011101110110011100100100010010101011121212111122212122221111112211112121212221212212112212111122222222112211111111111", "positions_angstrom": [[5.105, 4.399, 10.179], [2.27, 1.735, 8.447], [4.449, 5.534, 6.249], [8.019, 7.15, 5.256], [8.524, 3.012, 6.481], [10.413, 4.769, 10.569], [5.318, 6.712, 5.508], [0.569, 9.319, 8.696], [6.514, 10.289, 7.747], [3.145, 10.346, 10.458], [1.429, 6.7, 12.467], [5.997, 8.837, 9.93], [2.102, 2.435, 9.866], [1.063, 9.594, 12.589], [6.81, 8.898, 8.564], [7.927, 1.559, 13.267], [5.598, 1.404, 5.884], [8.352, 9.023, 9.172], [6.651, 0.181, 6.148], [6.735, 7.722, 7.454], [9.37, 0.597, 7.9], [3.102, 1.475, 10.686], [8.494, 4.187, 7.593], [1.124, 5.967, 8.372], [9.398, 8.479, 6.947], [2.342, 7.92, 7.225], [1.857, 1.486, 6.859], [9.873, 3.279, 10.177], [4.4, 9.942, 11.402], [10.228, 6.21, 15.404], [7.411, 2.041, 11.783], [7.057, 4.287, 8.294], [3.966, 3.38, 12.514], [2.818, 5.676, 6.155], [5.484, 4.293, 8.638], [10.158, 3.432, 14.62], [4.62, 2.615, 6.381], [8.17, 0.663, 5.712], [8.886, 5.684, 7.177], [4.247, 6.319, 13.609], [0.64, 5.456, 13.143], [5.196, 5.644, 12.479], [1.88, 10.378, 6.627], [2.896, 7.069, 13.105], [0.586, 2.234, 10.399], [1.285, 5.315, 9.856], [4.791, 5.529, 7.844], [10.029, 5.045, 14.283], [5.133, 7.373, 14.444], [1.972, 9.331, 7.86], [1.638, 6.504, 6.905], [8.636, 2.628, 10.918], [10.267, 0.035, 12.841], [5.159, 4.162, 11.766], [9.27, 1.555, 6.577], [6.573, 7.714, 5.834], [1.788, 6.428, 10.909], [0.367, 1.914, 6.3], [4.869, 4.063, 5.649], [6.63, 0.865, 10.972], [4.868, 2.918, 7.983], [9.285, 6.987, 6.295], [3.149, 9.836, 8.852], [6.533, 3.368, 12.027], [9.59, 3.572, 8.622], [6.321, 9.27, 5.362], [6.019, 9.839, 11.241], [9.541, 9.507, 8.203], [1.819, 9.743, 11.173], [3.066, 2.214, 6.062], [2.327, 4.048, 9.787], [0.346, 6.641, 5.904], [3.088, 1.828, 17.218], [8.423, 1.187, 17.94], [0.992, 1.604, 17.342], [3.091, 0.578, 21.069], [4.675, 0.593, 16.784], [8.341, 9.67, 20.59], [5.103, 6.863, 18.462], [6.59, 7.264, 22.604], [9.736, 7.948, 16.15], [9.284, 3.025, 18.353], [8.381, 5.044, 13.99], [5.041, 10.087, 18.429], [10.091, 5.825, 21.08], [3.087, 4.451, 22.554], [8.344, 3.161, 22.177], [6.837, 9.306, 12.5], [4.842, 8.412, 22.175], [3.943, 3.515, 16.523], [1.342, 6.942, 20.788], [4.84, 1.696, 20.784], [4.841, 6.944, 20.786], [3.089, 9.702, 22.537], [5.241, 6.033, 16.74], [8.362, 8.435, 18.792], [0.533, 8.038, 12.674], [9.986, 0.449, 19.019], [8.115, 8.073, 14.968], [1.365, 4.54, 16.994], [10.089, 7.264, 22.603], [3.091, 5.825, 21.081], [2.483, 7.194, 15.968], [0.848, 3.626, 18.592], [6.674, 5.697, 19.05], [7.746, 4.39, 16.46], [6.59, 5.828, 21.078], [1.158, 10.073, 18.372], [10.095, 2.011, 22.597], [10.105, 9.745, 15.325], [8.341, 8.415, 22.175], [6.022, 3.026, 14.7], [8.346, 4.42, 20.598], [1.345, 1.695, 20.778], [1.336, 9.667, 20.59], [2.012, 10.04, 16.562], [6.593, 9.707, 22.547], [3.324, 6.001, 18.731], [4.846, 9.668, 20.591], [10.096, 4.454, 22.555], [3.117, 5.388, 16.745], [3.091, 2.008, 22.604], [8.292, 9.715, 17.381], [2.064, 9.934, 13.839], [4.837, 4.418, 20.598], [4.84, 3.161, 22.179], [4.285, 8.504, 17.521], [6.592, 4.454, 22.549], [4.126, 3.15, 14.49], [7.979, 3.096, 14.854], [8.366, 4.881, 18.305], [8.329, 6.913, 17.392], [8.34, 6.944, 20.786], [10.093, 0.576, 21.071], [6.591, 2.014, 22.6], [1.341, 8.411, 22.175], [6.591, 0.578, 21.072], [3.094, 7.262, 22.606], [10.09, 9.705, 22.546], [8.342, 1.695, 20.784], [3.105, 0.271, 18.918], [6.677, 0.786, 18.905], [1.344, 3.16, 22.176], [1.341, 4.416, 20.595], [6.995, 6.308, 15.379], [2.684, 2.948, 18.777], [-0.011, 8.452, 18.075], [0.644, 1.072, 15.042], [6.395, 8.461, 18.905], [8.568, 1.557, 15.994], [3.686, 5.135, 14.612], [2.661, 1.854, 15.072], [10.134, 5.456, 18.996], [8.379, 9.895, 13.751], [3.434, 8.881, 15.405]]}, "run_times": ["melt and quench of 2 cells with the learned potential PET-MAD, 64 runs (155 atoms): 1,972 to 4,486 s each on 4 vCPUs (AMD EPYC, Intel Xeon).", "r²SCAN relaxation in VASP, 128 runs (155 atoms): 1,279 to 12,850 s each on 16 vCPUs (AMD EPYC, Intel Xeon).", "HSE06 single point in VASP, 4 runs (155 atoms): 1,274 to 2,523 s each on 16 vCPUs (AMD EPYC, Intel Xeon)."]}